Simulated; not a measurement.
{"formula": "LaNiN", "space_group": "P4_2/mmc", "property": "plasma frequency and Fermi velocity", "method": {"name": "r²SCAN", "program": "The DFT code and BoltzTraP2 26.3.1", "known_error": "In our tests on 28 metals, its plasma frequencies missed the measured ones by 13% in the median and were mostly too high, most of all in the magnets Fe and FeSn, at 1.7 and 2.6 times the measured."}, "notes": ["BoltzTraP2 interpolated the bands from 3439 irreducible k-points. The sums over the Fermi surface are at 300 K, without spin–orbit coupling. The plasma frequency is Drude's, unscreened. All electrons are taken to have one mean free path λ, which isn't calculated. Correlations that make electrons heavier are left out."], "values": {"plasma_frequency_eV": 1.8, "rms_fermi_velocity_1e5_m_per_s": 2.59, "resistivity_times_mean_free_path_1e-16_ohm_m2": 44.0, "lowest_plasma_frequency_eV": 1.67, "highest_plasma_frequency_eV": 2.05, "resistivity_times_mean_free_path_along_best_axis_1e-16_ohm_m2": 37.9, "resistivity_times_mean_free_path_along_worst_axis_1e-16_ohm_m2": 47.9}, "structure": {"cell": {"a": 3.69, "c": 7.244}, "sites": [["La", "2e", 0, 0, 0.25], ["Ni", "2b", 0.5, 0.5, 0], ["N", "2c", 0, 0.5, 0]], "relaxed_in": "r²SCAN", "starting_structure": "a calculated one, made by putting other elements into a structure from the Materials Project or the Crystallography Open Database and relaxing it with the learned potential PET-OMat"}, "ground_state": {"method": "r²SCAN", "program": "dft", "energy_above_hull_meV_per_atom": 89, "magnetic_order": "none"}, "notes_on_the_results": {"notes": ["The plasma frequency is 1.67 eV in the ab plane and 2.05 along c, with a root mean square of 1.80. On their own k-mesh, these sums have 0.31 states per eV and atom at the Fermi level.", "The resistivity times λ is 47.9 × 10⁻¹⁶ Ω m² in the ab plane and 37.9 along c, with a harmonic mean of 44.0."]}, "run_times": {"this_property": ["r²SCAN single point with band energies, 6 runs (6 atoms, 432 k-points): from 13 s (bands at 90 k-points) to 25 s (bands at 320 k-points) on 4 vCPUs (AMD EPYC), summing to 1.9 min.", "r²SCAN single point with band energies, 4 runs (6 atoms, 432 k-points): from 8 s (bands at 495 k-points) to 13 s (bands at 1,274 k-points) on 16 vCPUs, summing to 43 s.", "BoltzTraP2, band interpolation and Boltzmann transport, 4 runs (6 atoms): from 3 s (5 bands, 90 irreducible k-points) to 13 s (6 bands, 1,274 irreducible k-points) on 4 vCPUs (Intel Xeon), summing to 24 s.", "BoltzTraP2, band interpolation and Boltzmann transport (6 atoms, 6 bands, 3,439 irreducible k-points): 85 s on 32 vCPUs (AMD EPYC).", "Together these used 66 vCPU-minutes."]}}